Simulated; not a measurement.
{"formula": "Mg5Rh2Ag", "space_group": "Pbam", "property": "Bader charges", "method": {"name": "r²SCAN, with Bader's analysis of the density", "program": "our DFT code", "known_error": "In our tests on over 100 crystals, our DFT code's and VASP's mean charges of an element differed by 0.01 e in the median, and by about 0.3 e at most, in perchlorates, where our DFT code's match a calculation with all the electrons."}, "notes": ["Sites are numbered by element in the order of the structure's list, and are given only where an element's atoms differ by 0.05 e or more.", "A Bader charge is not an oxidation state: in a salt it's usually smaller, and in an alloy it also counts how the atoms share the space.", "Our own script averages the atoms' charges, and gives any maximum of the density on a bond between two like atoms of a non-metal or metalloid to those atoms.", "Electrons between the atoms, as in an electride, count as an atom's unless the density has a maximum there."], "values": {"mean_charges_e": {"Mg": 1.51, "Rh": -2.82, "Ag": -1.91}, "charges_of_unlike_sites_e": {"Mg1": 1.53, "Mg2": 1.48, "Mg3": 1.53}, "mean_basin_volumes_Å3": {"Mg": 6.2, "Rh": 36.5, "Ag": 30.3}}, "structure": {"cell": {"a": 5.616, "b": 11.031, "c": 4.336}, "sites": [["Mg", "2a", 0, 0, 0], ["Mg", "4g", 0.0952, 0.2612, 0], ["Mg", "4h", 0.1893, 0.6124, 0.5], ["Rh", "4h", 0.1781, 0.8641, 0.5], ["Ag", "2c", 0, 0.5, 0]], "relaxed_in": "r²SCAN", "starting_structure": "a calculated one from the Alexandria database"}, "ground_state": {"method": "r²SCAN", "program": "our DFT code", "energy_above_hull_meV_per_atom": 73, "magnetic_order": "none"}, "run_times": {"this_property": ["Our DFT code, r²SCAN single point with Bader charges (16 atoms, 336 k-points): 27 s on 16 vCPUs (Intel Xeon)."]}}